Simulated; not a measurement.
{"title": "First ligand exchange, on hydroxylated α-Al₂O₃(0001), with 15.3 bridging OH per nm²: SiBr₄ binds at O–H and loses Br as HBr", "sort": "first ligand exchange", "process": "Steps of this sort occur in a precursor's half-cycle of atomic layer deposition. These molecules and this surface are one of many combinations that were calculated for comparison, and need not be a working process.", "equation": "O–H* + SiBr₄ → O–SiBr₃* + HBr", "notation": "A star marks what is bound to the surface.", "surface": "hydroxylated α-Al₂O₃(0001), with 15.3 bridging OH per nm²", "molecules": ["SiBr₄, silicon tetrabromide", "HBr, hydrogen bromide"], "series": [{"series": "on several surfaces: SiBr₄ binds at X–H and loses Br as HBr", "what_changes": "the surface", "here": "hydroxylated α-Al₂O₃(0001), with 15.3 bridging OH per nm²"}, {"series": "on hydroxylated α-Al₂O₃(0001), with 15.3 bridging OH per nm²: MBr₄ binds at O–H and loses Br as HBr", "what_changes": "the central atom M", "here": "Si"}, {"series": "on hydroxylated α-Al₂O₃(0001), with 15.3 bridging OH per nm²: SiL₄ binds at O–H and loses L as HL", "what_changes": "the ligand L", "here": "Br"}], "method": {"slab": "The slab was cut from the bulk crystal, with 4 Al–O₃–Al layers, of which the lowest is held. Each outer Al was replaced by three H. Its back is bare and relaxed. The cell has r²SCAN+rVV10's own lattice constants. For this record DFT relaxed all but the 35 held atoms of the slab's 154 (Al₄₉H₂₁O₈₄), in a periodic cell of 12.58 by 12.58 Å at 120° (1.37 nm²) that is 25 Å high. Any DFT that went into making the slab beforehand, as for its lattice constants, was done in our DFT code, another plane-wave PAW code.", "dft": "Plane-wave PAW DFT in VASP 6.6.1, with a cutoff of 500 eV, the Γ point alone, Gaussian smearing of 0.01 eV and a dipole correction. Each gas is one molecule in a box, at the same cutoff. The PAW datasets are VASP's Al, Br_GW, H_GW, O_GW_new and Si, whose projectors are applied in real space on slabs. Structures were converged on r²SCAN+rVV10's own forces, to 0.03 eV/Å unless a doubt says otherwise, by our optimiser, in which a learned potential only chooses the next point. Each energy is then a single point from a fresh start, with its total moment held at a whole number. Where a closed shell on a slab had orbitals that polarise easily, or a narrow gap, a start with opposed moments was tried too, and a triplet if that won, if the gap was narrow or, in r²SCAN+rVV10, if one atom had filled and empty levels close together. A molecule with a small gap was tried at other total moments. Other methods began from r²SCAN+rVV10's moments, and on a slab kept an open shell's total. The lowest state is given, and that search can miss a lower one. The values in HSE06-D3(BJ), rev-vdW-DF2 and RPBE are such single points on r²SCAN+rVV10's structures, and not those methods' own minima or saddles. RPBE has no dispersion term, so can put a state that dispersion binds, as it does a large adsorbed molecule, far too high. Short launches in RPBE start each run, seed its spins, and print the charges of r²SCAN+rVV10's orbitals, which they then hold still. Their energies and forces, of which VASP can warn, aren't used.", "search": "Paths were searched with the potential PET-MAD (PET-MAD-S 1.6, learned from r²SCAN without spin), with D3(BJ) added. From 18 choices of reacting atoms it relaxed 192 poses with the bonds half made, tried to climb from 18 of them to saddles, and drove the bonds from 20 other starts, and found 18 paths, repeats included. The choices were of these sorts: at an OH bonded to two Al, with that group's own hydrogen; at an OH bonded to two Al, with the proton of a neighbour, an OH bonded to two Al. A second learned potential made 132 further searches for saddles and relaxed 200 poses of the adsorbed gas. 9 of the lowest paths were then tried in DFT. The record gives one that runs downhill from the gas if there is one, and otherwise the lowest, preferring those without side reactions. Each saddle has a negative curvature in DFT, and was followed down on both sides. A lower path, or another reaction altogether, may exist. Any barrier between the gas and the path's start wasn't searched for in DFT.", "zero_point_terms": "They are harmonic, from the vibrations of 13 atoms at and around the reacting bonds, with all the others held. Each is for r²SCAN+rVV10's own states, and needn't suit a method whose value is between others. DFT's are from central differences of 0.03 Å, which soften the turning of an X–H, so that a free H₂'s or HF's reads up to about 200i cm⁻¹. "}, "known_errors": ["This sort of step missed our check against measurements. Against 4 measured apparent activation energies, of silanes with silica's OH and of water with Al–CH₃, with zero-point terms added, r²SCAN+rVV10 was off by 0.27 eV on average (31% of their mean size), and too low in 2. On the same structures the error was 0.26 eV (30%) in HSE06-D3(BJ), 0.28 eV (33%) in rev-vdW-DF2, 0.48 eV (56%) in RPBE. Of 5 differences over 0.3 eV between those cases, r²SCAN+rVV10 had the right sign in 3, and was off by 0.45 eV (55%) on average. One reference was measured in supercritical CO₂, and one is our slope through two measured rates. No barrier of a metal precursor, or on a nitride, was checked. As a rough test of energies, one molecule's ligand exchanges in r²SCAN+rVV10 released this share of a whole cycle's measured heat, which includes the film's condensation: 72% for Al₂O₃. These checks, and any counts of repeated searches, are from calculations in our DFT code, another code. On our DFT code's structures for 81 cases, VASP's barriers and energies differed from that code's by a mean 0.016 eV in r²SCAN+rVV10 (1.4% of their mean size), by 0.009 eV or less in HSE06-D3(BJ) and RPBE (under 1%), and by 0.031 eV in rev-vdW-DF2 (3%). In the 38 quickest of 64 cases that were repeated whole, r²SCAN+rVV10's values differed by a median 0.013 eV (1%). But three of those searches ended with another path or site, and had values up to fourfold, or 1.5 eV, apart.", "In 97 random steps of this kind, searched with one potential, a second search with twice the tries found a path more than 0.1 eV lower, or one with no barrier, in 16, where barriers averaged 0.9 eV. Three slower ones hadn't ended, and neither search can find a mechanism that wasn't among its routes.", "In our DFT code, a finer k-mesh moved barriers and reaction energies by under 0.01 eV on average (under 1%), and by 0.17 eV at most.", "Energies are electronic ones, extrapolated to no smearing, with no zero-point, thermal or entropy terms and no spin–orbit coupling. They hold for this slab and coverage, and the slab's size wasn't varied for this case."], "reacting_bonds": {"site_and_mechanism": "at an OH bonded to two Al, with the proton of a neighbour, an OH bonded to two Al", "bonds_to_form": ["H144–Br156", "Si155–O128"], "bonds_to_break": ["O124–H144", "Si155–Br156"], "pairs_that_the_search_drew_together": ["H151–O124"], "bonds_free_to_break_or_stay": ["O128–H151"]}, "outcome": "Two saddles were found on the path. After that the atoms had to be dragged into the product's bonding, and fell out of it when they were let go, so the path's end is no minimum.", "values": [{"quantity": "barrier", "definition": "The energy of saddle 1 less that of the path's start. It's the path's largest rise from a minimum to a later saddle.", "eV": {"r²SCAN+rVV10": 1.01, "HSE06-D3(BJ)": 0.94, "rev-vdW-DF2": 0.91, "RPBE": 1.35}, "agreement": "The slab's 3 methods with dispersion span 0.10 eV, or 10% of r²SCAN+rVV10's value.", "zero_point_term_to_add_eV": {"r²SCAN+rVV10": -0.04}}, {"quantity": "saddle's energy from the gas", "definition": "The energy of saddle 1 less that of the reactants apart. It's negative where the saddle lies below the gas's level.", "eV": {"r²SCAN+rVV10": 0.49, "HSE06-D3(BJ)": 0.23, "rev-vdW-DF2": 0.42, "RPBE": 1.59}, "agreement": "The slab's 3 methods with dispersion agree on the sign, and span 0.26 eV, or 53% of r²SCAN+rVV10's value. RPBE, without dispersion, has the same sign as r²SCAN+rVV10.", "zero_point_term_to_add_eV": {"r²SCAN+rVV10": -0.03}}, {"quantity": "largest rise", "definition": "Each method's own largest rise from one state to a later one, between the reactants and the products, among the states that it calculated. In r²SCAN+rVV10 it's from the path's start to saddle 1.", "eV": {"r²SCAN+rVV10": 1.01, "HSE06-D3(BJ)": 0.94, "rev-vdW-DF2": 0.91, "RPBE": 1.59}, "agreement": "The slab's 3 methods with dispersion span 0.10 eV, or 10% of r²SCAN+rVV10's value.", "zero_point_term_to_add_eV": {"r²SCAN+rVV10": -0.04}}, {"quantity": "adsorption energy", "definition": "The energy of the path's start less that of the reactants apart. It's negative where the gas binds, before it reacts. Places near the reacting sites were searched, and DFT also began from the lowest pose of a separate search over the whole face.", "eV": {"r²SCAN+rVV10": -0.52, "HSE06-D3(BJ)": -0.72, "rev-vdW-DF2": -0.49, "RPBE": 0.25}, "agreement": "The slab's 3 methods with dispersion agree on the sign, and span 0.23 eV, or 44% of r²SCAN+rVV10's value. RPBE, without dispersion, has the opposite sign to r²SCAN+rVV10.", "zero_point_term_to_add_eV": {"r²SCAN+rVV10": 0.01}}, {"quantity": "reaction energy", "definition": "The energy of the products apart less that of the reactants apart. It's negative where the step releases energy. The surface after was relaxed from this path's end, and may not be in its lowest form.", "eV": {"r²SCAN+rVV10": -0.37, "HSE06-D3(BJ)": -0.58, "rev-vdW-DF2": -0.32, "RPBE": 0.55}, "agreement": "The slab's 3 methods with dispersion agree on the sign, and span 0.26 eV, or 70% of r²SCAN+rVV10's value. RPBE, without dispersion, has the opposite sign to r²SCAN+rVV10.", "zero_point_term_to_add_eV": {"r²SCAN+rVV10": -0.14}}, {"quantity": "reaction energy to the lowest product found", "definition": "The same equation's energy, to the lowest product of a separate search over sites and conformers, which a learned potential proposed and DFT relaxed. No path to that product was calculated. This case's series take this value. Its route or site, before it relaxed: at an OH bonded to two Al, with the proton of a neighbour, an OH bonded to two Al. In it O114 is bonded to Si155, Al110 and Al100; O124 is bonded to H135, Al110 and Al103; H135 is bonded to O124; Si155 is bonded to O114, Br158, Br159 and Br157.", "eV": {"r²SCAN+rVV10": -0.5, "HSE06-D3(BJ)": -0.72, "rev-vdW-DF2": -0.47, "RPBE": 0.41}, "agreement": "The slab's 3 methods with dispersion agree on the sign, and span 0.25 eV, or 50% of r²SCAN+rVV10's value. RPBE, without dispersion, has the opposite sign to r²SCAN+rVV10."}], "rate_constants": {"about": "log₁₀ of rates in s⁻¹ over one saddle at one site, by harmonic transition-state theory. Each takes its method's energies, and r²SCAN+rVV10's quantum vibrations of the atoms that the zero-point terms cover, with those under 50 cm⁻¹ raised to that. The spread is that of the methods with dispersion. It isn't the whole error, since tunnelling, other paths, anharmonic motion and the other atoms' entropy are left out. None is given where a barrier is too low for the theory, or from a molecule that the method binds by under 3kT. They haven't been checked against measurements, and aren't rates of growth or etching.", "tables": [{"of": "From the gas over saddle 1. It's for a free site and an ideal gas at 1 Torr, and holds while adsorbed molecules mostly desorb again. None is given where they would mostly fill the site.", "rates": [{"celsius": 100, "log10_per_second": {"r²SCAN+rVV10": -6.5, "HSE06-D3(BJ)": -2.9, "rev-vdW-DF2": -5.5, "RPBE": -21.4}, "spread_in_decades": 3.6}, {"celsius": 200, "log10_per_second": {"r²SCAN+rVV10": -5.0, "HSE06-D3(BJ)": -2.1, "rev-vdW-DF2": -4.1, "RPBE": -16.7}, "spread_in_decades": 2.9}, {"celsius": 300, "log10_per_second": {"r²SCAN+rVV10": -3.9, "HSE06-D3(BJ)": -1.6, "rev-vdW-DF2": -3.2, "RPBE": -13.6}, "spread_in_decades": 2.3}, {"celsius": 400, "log10_per_second": {"r²SCAN+rVV10": -3.1, "HSE06-D3(BJ)": -1.2, "rev-vdW-DF2": -2.6, "RPBE": -11.4}, "spread_in_decades": 1.9}]}, {"of": "From the path's start over saddle 1. The molecule can desorb instead, so this doesn't rank gases by how readily they react.", "rates": [{"celsius": 100, "log10_per_second": {"r²SCAN+rVV10": -0.8, "HSE06-D3(BJ)": 0.1, "rev-vdW-DF2": 0.6, "RPBE": null}, "spread_in_decades": 1.4}, {"celsius": 200, "log10_per_second": {"r²SCAN+rVV10": 2.0, "HSE06-D3(BJ)": 2.7, "rev-vdW-DF2": 3.1, "RPBE": null}, "spread_in_decades": 1.1}, {"celsius": 300, "log10_per_second": {"r²SCAN+rVV10": 3.9, "HSE06-D3(BJ)": 4.5, "rev-vdW-DF2": 4.8, "RPBE": null}, "spread_in_decades": 0.9}, {"celsius": 400, "log10_per_second": {"r²SCAN+rVV10": 5.2, "HSE06-D3(BJ)": 5.7, "rev-vdW-DF2": 5.9, "RPBE": null}, "spread_in_decades": 0.7}]}]}, "notes": ["Where two minima follow each other on the path, the saddle between them wasn't located. They can differ in conformation or in bonding.", "HSE06-D3(BJ)'s exact exchange is on VASP's coarser grid (PRECFOCK = Fast). "], "states": {"about": "All of these are r²SCAN+rVV10's, unless a key names another method. An atom's number is its place in the cell, and a bonded neighbour is any atom within about 1.3 times the sum of the covalent radii, which at a saddle can be a mere contact. Energies count from the surface before the step, with any arriving gas far away. An imaginary wavenumber is from DFT's curvature along a direction that the optimiser's model gave, so its size is roughly a lower limit. Stiff vibrations are the harmonic ones above 1300 cm⁻¹, of the atoms around the reacting bonds alone. A slab's gap and edges are those of the whole thin slab at its k-points, surface states and underside included, so they aren't the material's own. Where a molecule has no bound empty level, its LUMO is a state of its box. The dipole is the whole cell's, and is positive where its positive end is on top. Bader's charges are from VASP's smooth valence density, in basins that critic2 found, and in tests lay up to 0.23 e from those of our DFT code (about 6% of Si's, and 10% of H's). ", "in_order": [{"state": "the surface before the step", "is": "a minimum", "lengths_Å": {"O124–H144": 0.96, "H151–O124": 2.08, "O128–H151": 0.97}, "stiff_vibrations_per_cm": [3583, 3870], "bonded_neighbours_Å": {"O124": "H144 0.96, Al110 1.82, Al103 1.93", "O128": "H151 0.97, Al109 1.82, Al100 1.92", "H144": "O124 0.96", "H151": "O128 0.97"}, "bader_charges_e": {"O124": -1.47, "O128": -1.53, "H144": 0.63, "H151": 0.68}, "gap_eV": {"r²SCAN+rVV10": 4.97, "HSE06-D3(BJ)": 5.65}, "band_edges_from_the_vacuum_eV": {"r²SCAN+rVV10": {"highest_filled": -5.57, "lowest_empty": -0.6}, "HSE06-D3(BJ)": {"highest_filled": -6.32, "lowest_empty": -0.67}}, "dipole_e_Å": 0.85}, {"state": "the arriving gas", "is": "a molecule of SiBr₄", "lengths_Å": {"Si155–Br156": 2.19}, "bonded_neighbours_Å": {"Si155": "Br159 2.19, Br157 2.19, Br158 2.19, Br156 2.19", "Br156": "Si155 2.19"}, "bader_charges_e": {"Si155": 2.59, "Br156": -0.65}, "homo_lumo_gap_eV": {"r²SCAN+rVV10": 5.37, "HSE06-D3(BJ)": 6.1}}, {"state": "the path's start", "is": "a minimum", "energy_eV": -0.52, "lengths_Å": {"H144–Br156": 2.91, "Si155–O128": 3.93, "O124–H144": 0.96, "Si155–Br156": 2.19, "H151–O124": 2.08, "O128–H151": 0.97}, "stiff_vibrations_per_cm": [3577, 3864], "bonded_neighbours_Å": {"O124": "H144 0.96, Al110 1.82, Al103 1.93", "O128": "H151 0.97, Al109 1.82, Al100 1.93", "H144": "O124 0.96", "H151": "O128 0.97", "Si155": "Br156 2.19, Br157 2.19, Br158 2.20, Br159 2.20", "Br156": "Si155 2.19"}, "bader_charges_e": {"O124": -1.47, "O128": -1.52, "H144": 0.63, "H151": 0.67, "Si155": 2.58, "Br156": -0.63, "sum over the atoms from the gas": 0.03}, "gap_eV": {"r²SCAN+rVV10": 3.06, "HSE06-D3(BJ)": 4.06}, "dipole_e_Å": 0.89}, {"state": "saddle 1", "is": "a saddle", "energy_eV": 0.49, "lengths_Å": {"H144–Br156": 2.5, "Si155–O128": 2.34, "O124–H144": 0.96, "Si155–Br156": 2.23, "H151–O124": 2.3, "O128–H151": 0.98}, "angles_deg": {"O124–H144–Br156": 139, "Si155–Br156–H144": 108, "Br156–Si155–O128": 86, "H151–O128–Si155": 100}, "stiff_vibrations_per_cm": [3489, 3843], "bonded_neighbours_Å": {"O124": "H144 0.96, Al110 1.80, Al103 1.90", "O128": "H151 0.98, Al109 1.95", "H144": "O124 0.96", "H151": "O128 0.98", "Si155": "Br156 2.23, Br158 2.24, Br159 2.24, Br157 2.31", "Br156": "Si155 2.23"}, "bader_charges_e": {"O124": -1.5, "O128": -1.45, "H144": 0.65, "H151": 0.67, "Si155": 2.52, "Br156": -0.62}, "gap_eV": {"r²SCAN+rVV10": 3.35, "HSE06-D3(BJ)": 4.37}, "dipole_e_Å": 0.02, "other_bonds_since_the_reactants": "Al100–O128 parted"}, {"state": "intermediate 1", "is": "a minimum", "energy_eV": 0.22, "lengths_Å": {"H144–Br156": 2.43, "Si155–O128": 1.73, "O124–H144": 0.96, "Si155–Br156": 2.32, "H151–O124": 2.43, "O128–H151": 0.98}, "other_bonds_since_the_reactants": "Al100–O128 and Al109–O128 parted"}, {"state": "intermediate 2", "is": "a minimum", "energy_eV": -0.38, "lengths_Å": {"H144–Br156": 3.6, "Si155–O128": 1.61, "O124–H144": 0.99, "Si155–Br156": 2.33, "H151–O124": 1.02, "O128–H151": 2.39}, "other_bonds_since_the_reactants": "Al100–O128 parted"}, {"state": "saddle 2", "is": "a saddle", "energy_eV": -0.33, "lengths_Å": {"H144–Br156": 3.07, "Si155–O128": 1.62, "O124–H144": 0.97, "Si155–Br156": 2.39, "H151–O124": 1.03, "O128–H151": 2.4}, "angles_deg": {"O124–H144–Br156": 120, "Si155–Br156–H144": 76, "Br156–Si155–O128": 108, "H151–O128–Si155": 106}, "stiff_vibrations_per_cm": [1673, 2655, 3633], "bonded_neighbours_Å": {"O124": "H144 0.97, H151 1.03, Al110 1.96, Al103 2.15", "O128": "Si155 1.62, Al109 1.89", "H144": "O124 0.97", "H151": "O124 1.03", "Si155": "O128 1.62, Br157 2.37, Br156 2.39, Br159 2.42, Br158 2.44", "Br156": "Si155 2.39"}, "bader_charges_e": {"O124": -1.45, "O128": -1.6, "H144": 0.69, "H151": 0.71, "Si155": 2.58, "Br156": -0.64}, "gap_eV": {"r²SCAN+rVV10": 3.25, "HSE06-D3(BJ)": 4.0}, "dipole_e_Å": -0.5, "other_bonds_since_the_reactants": "Al100–O128 parted"}, {"state": "intermediate 3", "is": "a minimum", "energy_eV": -1.08, "lengths_Å": {"H144–Br156": 1.94, "Si155–O128": 1.59, "O124–H144": 1.07, "Si155–Br156": 4.54, "H151–O124": 1.0, "O128–H151": 2.42}, "stiff_vibrations_per_cm": [1577, 2074, 3191], "bonded_neighbours_Å": {"O124": "H151 1.00, H144 1.07, Al110 1.92, Al103 2.09", "O128": "Si155 1.59, Al109 1.89", "H144": "O124 1.07", "H151": "O124 1.00", "Si155": "O128 1.59, Br158 2.21, Br159 2.23, Br157 2.24", "Br156": "none"}, "bader_charges_e": {"O124": -1.46, "O128": -1.6, "H144": 0.61, "H151": 0.7, "Si155": 2.77, "Br156": -0.72}, "gap_eV": {"r²SCAN+rVV10": 3.5, "HSE06-D3(BJ)": 4.18}, "dipole_e_Å": -0.33, "other_bonds_since_the_reactants": "Al100–O128 parted"}, {"state": "the path's end", "is": "no minimum, but the point to which the atoms were dragged", "energy_eV": -0.48, "lengths_Å": {"H144–Br156": 1.43, "Si155–O128": 1.57, "O124–H144": 4.0, "Si155–Br156": 5.25, "H151–O124": 0.97, "O128–H151": 2.37}, "other_bonds_since_the_reactants": "Al100–O128 parted"}, {"state": "the surface after the step", "is": "a minimum", "lengths_Å": {"Si155–O128": 1.58, "H151–O124": 0.97, "O128–H151": 2.36}, "stiff_vibrations_per_cm": [3658], "bonded_neighbours_Å": {"O124": "H151 0.97, Al110 1.80, Al103 1.89", "O128": "Si155 1.58, Al109 1.90", "H151": "O124 0.97", "Si155": "O128 1.58, Br158 2.21, Br157 2.24, Br159 2.25"}, "bader_charges_e": {"O124": -1.52, "O128": -1.59, "H151": 0.67, "Si155": 2.77}, "gap_eV": {"r²SCAN+rVV10": 4.34, "HSE06-D3(BJ)": 5.28}, "band_edges_from_the_vacuum_eV": {"r²SCAN+rVV10": {"highest_filled": -6.15, "lowest_empty": -1.81}, "HSE06-D3(BJ)": {"highest_filled": -6.92, "lowest_empty": -1.64}}, "dipole_e_Å": 0.41, "other_bonds_since_the_reactants": "Al100–O128 parted"}, {"state": "the leaving gas", "is": "a molecule of HBr", "lengths_Å": {"H144–Br156": 1.42}, "stiff_vibrations_per_cm": [2649], "bonded_neighbours_Å": {"H144": "Br156 1.42", "Br156": "H144 1.42"}, "bader_charges_e": {"H144": 0.13, "Br156": -0.13}, "homo_lumo_gap_eV": {"r²SCAN+rVV10": 6.78, "HSE06-D3(BJ)": 7.31}}]}, "structures": {"about": "Positions in Å of the reacting groups and the atoms that hold them, with the vacuum along +z. The slab is periodic in its plane, so two bonded atoms may be printed a cell apart. The minima and saddles are r²SCAN+rVV10's.", "the path's start": "Al100 1.80 5.18 11.38; Al103 5.39 8.30 11.38; Al109 3.57 3.13 11.71; Al110 2.67 7.80 11.71; O124 4.21 7.33 12.56; O128 3.17 4.65 12.63; H144 4.36 7.60 13.47; H151 3.92 5.27 12.65; Si155 3.37 4.46 16.55; Br156 4.86 5.83 15.72; Br157 3.47 4.51 18.74; Br158 3.80 2.40 15.88; Br159 1.35 5.07 15.94", "saddle 1": "Al100 1.70 5.23 11.25; Al103 5.40 8.29 11.38; Al109 3.60 3.13 11.81; Al110 2.70 7.78 11.72; O124 4.24 7.31 12.52; O128 3.38 4.46 13.23; H144 4.43 7.41 13.45; H151 4.12 5.08 13.06; Si155 3.41 4.40 15.57; Br156 4.98 5.98 15.42; Br157 3.43 4.37 17.88; Br158 3.95 2.24 15.42; Br159 1.27 5.06 15.48", "saddle 2": "Al100 1.68 5.20 11.32; Al103 5.47 8.34 11.30; Al109 3.57 3.14 11.83; Al110 2.67 7.76 11.68; O124 4.26 7.16 12.65; O128 3.24 4.43 13.16; H144 4.34 7.38 13.59; H151 4.70 6.23 12.57; Si155 3.22 4.40 14.78; Br156 2.18 6.41 15.55; Br157 4.26 2.41 15.53; Br158 5.27 5.52 15.49; Br159 1.16 3.32 15.43", "the surface after the step": "Al100 1.70 5.21 11.30; Al103 5.40 8.30 11.40; Al109 3.59 3.11 11.77; Al110 2.73 7.78 11.72; O124 4.26 7.37 12.58; O128 3.27 4.48 13.05; H151 4.53 6.44 12.66; Si155 3.37 4.52 14.62; Br157 3.75 2.53 15.58; Br158 4.91 5.84 15.50; Br159 1.46 5.23 15.59"}, "run_times": ["search for the step's paths with the learned potential PET-MAD and D3(BJ) (159 atoms): 7,110 s on 16 vCPUs (AMD EPYC).", "first guesses at the step's saddles with the learned potential PET-MAD and D3(BJ) (159 atoms): 631 s on 16 vCPUs (AMD EPYC).", "searches for saddles and their ends with a learned potential, and not DFT, 3 runs (159 atoms): 23 to 588 s each on one shared H100.", "turning groups about their bonds, with no energies: 4 s on 4 vCPUs (AMD EPYC).", "relaxations with a learned potential, and not DFT, 2 runs (157 to 159 atoms): 19 to 23 s each on one shared H100.", "checks of the proposed structures with the learned potential PET-MAD and D3(BJ), 2 runs (159 atoms): 40 to 324 s each on 8 vCPUs (AMD EPYC).", "r²SCAN+rVV10 relaxation in VASP, with the learned potential PET-MAD choosing the steps, 11 runs (154 to 159 atoms): 372 to 870 s each on 32 vCPUs (AMD EPYC, Intel Xeon).", "r²SCAN+rVV10 single point in VASP, after a rough start in RPBE, 18 runs (154 to 159 atoms): 310 to 763 s each on 32 vCPUs (AMD EPYC, Intel Xeon).", "r²SCAN+rVV10 relaxation of a molecule in VASP, with the learned potential PET-MAD choosing the steps, 2 runs (2 to 5 atoms): 76 to 208 s each on 8 vCPUs (AMD EPYC).", "r²SCAN+rVV10 single point of a molecule in VASP, after a rough start in RPBE, 2 runs (2 to 5 atoms): 104 to 115 s each on 8 vCPUs (AMD EPYC, Intel Xeon).", "r²SCAN+rVV10 search for saddles and their ends in VASP, with the learned potential PET-MAD choosing the steps (159 atoms): 20,362 s on 32 vCPUs (Intel Xeon).", "search for the lowest product with the learned potential PET-MAD and D3(BJ) (159 atoms): 500 s on 16 vCPUs (Intel Xeon).", "relaxations with the learned potential PET-MAD and D3(BJ) (157 atoms): 144 s on 16 vCPUs (Intel Xeon).", "rev-vdW-DF2 single point in VASP, after a rough start in RPBE, 7 runs (154 to 159 atoms): 286 to 767 s each on 16 vCPUs (AMD EPYC, Intel Xeon).", "RPBE single point in VASP, after a rough start in RPBE, 7 runs (154 to 159 atoms): 157 to 541 s each on 16 vCPUs (AMD EPYC, Intel Xeon).", "HSE06-D3(BJ) single point in VASP, after a rough start in RPBE, 7 runs (154 to 159 atoms): 742 to 2,270 s each on 32 vCPUs (AMD EPYC, Intel Xeon).", "rev-vdW-DF2 single point of a molecule in VASP, after a rough start in RPBE, 2 runs (2 to 5 atoms): 33 to 58 s each on 8 vCPUs (AMD EPYC).", "RPBE single point of a molecule in VASP, after a rough start in RPBE, 2 runs (2 to 5 atoms): 28 to 41 s each on 8 vCPUs (Intel Xeon).", "HSE06-D3(BJ) single point of a molecule in VASP, after a rough start in RPBE, 2 runs (2 to 5 atoms): 35 to 55 s each on 8 vCPUs (Intel Xeon).", "r²SCAN+rVV10 force constants by finite differences in VASP, 6 runs (154 to 159 atoms): 7,010 to 10,875 s each on 32 vCPUs (AMD EPYC, Intel Xeon).", "r²SCAN+rVV10 force constants by finite differences in VASP, 2 runs (2 to 5 atoms): 350 to 1,560 s each on 8 vCPUs (AMD EPYC)."]}